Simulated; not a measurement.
{"formula": "Cu6AuGa2", "space_group": "Immm", "property": "Mössbauer parameters", "of": {"nucleus": "197Au"}, "method": {"name": "r²SCAN", "program": "dft", "known_error": "Those of linear gold(I) were 11 to 38% too small, and those of square-planar gold(III) up to 1.9 mm/s off, most of all where the measured one is near zero."}, "notes": ["Spin–orbit coupling is left out, which can move the gradients at and beside Au. In our tests it moved some heavy elements' by next to nothing, and Bi's in Bi₂Se₃ by over half."], "structure": {"cell": {"a": 4.034, "b": 4.986, "c": 12.031}, "sites": [["Cu", "4i", 0, 0, 0.2141], ["Cu", "8l", 0, 0.255, 0.3937], ["Au", "2a", 0, 0, 0], ["Ga", "4j", 0.5, 0, 0.3426]], "relaxed_in": "r²SCAN", "starting_structure": "a calculated one from the Alexandria database"}, "values": {"sites": {"Au": {"isomer_shift_mm_per_s": null, "quadrupole_splitting_mm_per_s": 2.13, "Vzz_1e21_V_per_m2": 20.0, "asymmetry": 0.21, "Vzz_axis": "along b"}}}, "ground_state": {"method": "r²SCAN", "program": "dft", "energy_above_hull_meV_per_atom": 67, "magnetic_order": "none"}, "notes_on_the_results": {"notes": ["The parameters are for atoms at rest. Velocities are for the γ ray of 77.3 keV. The splitting has the sign of eQVzz, for the ground level's tabulated quadrupole moment Q of +547 mb (Stone, IAEA, INDC(NDS)-0833, 2021).", "At Au the isomer shift comes out as +1.96 mm/s.", "By Löwdin's projections in the DFT code, Au's d orbitals hold 9.68 electrons, and dxy + dx²−y² − (dxz + dyz)/2 − dz² is −0.03, with z along the axis of Vzz. These counts move charge from anions to cations, so they compare only between sites with like neighbours, and to about 0.03 electron. A positive imbalance makes Vzz more positive, but uneven p orbitals, which aren't counted, often outweigh it.", "The isomer shift is against a source in Pt, from the density at the nucleus by a straight line that is fitted to the measured shifts of 12 sites. It misses those by nearly a fifth of their range, so the shift isn't given as a value."]}, "run_times": {"this_property": ["r²SCAN single point with electric field gradients (9 atoms, 3,200 k-points): 5.7 min on 4 vCPUs (Intel Xeon).", "r²SCAN single point with electric field gradients on a coarser k-mesh as a check (9 atoms, 1,536 k-points): 1.8 min on 4 vCPUs (Intel Xeon).", "r²SCAN single point (9 atoms, 768 k-points): 27 s on 4 vCPUs (AMD EPYC).", "Together these used 32 vCPU-minutes."]}}